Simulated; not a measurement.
{"formula": "Cu2AuF8", "space_group": "P-1", "property": "electric field gradients and quadrupole couplings", "method": {"name": "r²SCAN+U+rVV10 (U = 3 eV on Cu)", "program": "dft", "known_error": "In our tests on 74 crystals, none a known magnet or with a U, 83 quadrupole couplings lay typically 10% from the measured ones, but small ones can be far off, and in four salts with nearly degenerate d orbitals Fe's Mössbauer splittings were mostly 1.6 to 3 times too large."}, "notes": ["The gradients are for atoms at rest. Vzz is the tensor's principal value of largest size. A coupling is the size of eQVzz/h, for the isotope's tabulated quadrupole moment Q (Stone, IAEA, INDC(NDS)-0833, 2021). A site's number counts its element's sites in the structure's order. The gradients are calculated with harder PAW data than usual, which can change the gradients at elements other than Au by about a tenth.", "Spin–orbit coupling is left out, which can move the gradients at and beside Au. In our tests it moved some heavy elements' by next to nothing, and Bi's in Bi₂Se₃ by over half.", "The gradients are those of the magnetic state, whose order, uneven filling of the orbitals or slight distortion can give a site a gradient or an asymmetry that the structure's symmetry forbids. Where it makes a site's atoms differ, the largest is given. An NQR line leaves out the hyperfine field of that order, which would split it.", "The remaining notes are on the crystal's structure and ground state.", "r²SCAN+U+rVV10 can choose the wrong magnetic order, or give one to a crystal that really has none.", "With a U, an order of the d orbitals can distort a crystal far more than it really does."], "caution": "Some of these results are doubtful; see the notes after them.", "structure": {"cell": {"a": 5.026, "b": 5.25, "c": 5.707, "alpha": 82.73, "beta": 89.53, "gamma": 69.83}, "sites": [["Cu", "2i", 0.2435, 0.4996, 0.6285], ["Au", "1a", 0, 0, 0], ["F", "2i", 0.14, 0.2794, 0.4259], ["F", "2i", 0.1847, 0.2671, 0.9224], ["F", "2i", 0.3008, 0.7434, 0.8424], ["F", "2i", 0.3664, 0.702, 0.3525]], "relaxed_in": "r²SCAN+U+rVV10 (U = 3 eV on Cu)", "starting_structure": "a calculated one from the Alexandria database"}, "values": {"sites": {"Cu": {"Vzz_1e21_V_per_m2": -13.1, "asymmetry": 0.56, "isotope": "63Cu", "quadrupole_coupling_size_MHz": 69.9, "highest_NQR_line_MHz": 36.8}, "F1": {"Vzz_1e21_V_per_m2": -11.0, "asymmetry": 0.58}, "F2": {"Vzz_1e21_V_per_m2": 23.4, "asymmetry": 0.26}, "F3": {"Vzz_1e21_V_per_m2": 21.3, "asymmetry": 0.42}, "F4": {"Vzz_1e21_V_per_m2": -11.3, "asymmetry": 0.5}}}, "ground_state": {"method": "r²SCAN+U+rVV10", "program": "dft", "energy_above_hull_meV_per_atom": 55, "magnetic_order": "antiferromagnetic", "kind_of_order_is_decided_in_this_method": false}, "notes_on_the_results": {"notes": ["By Löwdin's projections, Au's d orbitals hold 8.80 electrons, and dxy + dx²−y² − (dxz + dyz)/2 − dz² is −0.89, with z along the axis of Vzz. These counts move charge from anions to cations, so they compare only between sites with like neighbours, and to about 0.03 electron. A positive imbalance makes Vzz more positive, but uneven p orbitals, which aren't counted, often outweigh it.", "At Cu, F1, F2, F3 and F4, a coarser mesh of k-points may change the gradient by up to a quarter, or by 0.04 × 10²¹ V/m² where it is small.", "The remaining notes are on the crystal's structure and ground state.", "The crystal's relaxation began in space group C2/m with 11 atoms in the primitive cell, and didn't keep that symmetry.", "The magnetic order is undecided, since a start with parallel spins from this structure ends lower.", "Against the structure on which the magnetic orders were first compared, the lowest one's relaxation strains the crystal by up to 22.6% and shifts atoms by up to 1.07 Å.", "Relaxed from the crystal's structure, a start with parallel spins ends as low or lower, so the magnetic order is in doubt.", "The electrons with a U may settle in several states, and this is the lowest that a search found in this cell.", "The ground state's Fermi level lies about 0.1 eV above a gap of about 0.7 eV, with 2 electrons between them for every 22 atoms, and about 0.1 eV below a gap of about 1.2 eV, with 2 holes between them for every 22 atoms.", "The crystal comes out as a metal with its U, which suits insulators: a U favours moments, and an order of charges or orbitals that would open a gap can be missed."]}, "run_times": {"this_property": ["r²SCAN+U+rVV10 single point with electric field gradients (22 atoms, 728 k-points, spin-polarised, 800 eV cutoff): 13 min on 32 vCPUs (AMD EPYC).", "r²SCAN+U+rVV10 single point with electric field gradients (22 atoms, 350 k-points, spin-polarised, 800 eV cutoff): 17 min on 16 vCPUs (AMD EPYC).", "r²SCAN+U+rVV10 single point (22 atoms, 160 k-points, spin-polarised): 66 s on 16 vCPUs (AMD EPYC).", "Together these used 12 vCPU-hours."]}}